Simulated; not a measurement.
{"formula": "Na3InF6", "space_group": "R-3", "property": "effective masses", "method": {"name": "r²SCAN without spin–orbit coupling or phonons, as the bare bands' conductivity masses, averaged over each edge's carriers at 300 K", "program": "The DFT code and BoltzTraP2 26.3.1", "known_error": "We have no test on bands as narrow as its holes', whose masses depend strongly on the functional, and whose real carriers often hop as small polarons, while in our tests the electrons' masses of 12 semiconductors were 8% off HSE06's."}, "notes": ["A carrier's mass is the harmonic mean over directions.", "The distance to the next band is the least at one k-point, among the states within 0.1 eV of the edge.", "Coordinates of k are in the reciprocal axes of the conventional cell.", "The remaining notes are on the crystal's structure and ground state.", "The gap of a halide in r²SCAN is typically 25 to 35% too narrow, by our tests."], "caution": "The crystal's structure or ground state is in some doubt; see the notes after the results.", "structure": {"cell": {"a": 5.727, "c": 14.826}, "sites": [["Na", "3a", 0, 0, 0], ["Na", "6c", 0, 0, 0.2885], ["In", "3b", 0, 0, 0.5], ["F", "18f", 0.0352, 0.3956, 0.2536]], "relaxed_in": "r²SCAN", "starting_structure": "a calculated one from the Open Quantum Materials Database"}, "values": {"electron_mass_mₑ": 0.63, "electron_masses_by_direction_mₑ": {"in the ab plane": 0.65, "along c": 0.6}, "electron_density_of_states_mass_mₑ": 0.62, "effective_density_of_conduction_states_at_300_K_per_cm3": 1.2e+19, "conduction_bottom_at": "Γ", "distance_to_the_next_conduction_band_eV": 4.7, "hole_mass_mₑ": 18, "hole_masses_by_direction_mₑ": {"in the ab plane": 23, "along c": 13}, "hole_density_of_states_mass_mₑ": 28, "effective_density_of_valence_states_at_300_K_per_cm3": 3.8e+21, "valence_top_at": "zone-boundary point k = (0.5, 0, 0.5)", "distance_to_the_next_valence_band_eV": 0.0}, "ground_state": {"method": "r²SCAN", "program": "dft", "energy_above_hull_meV_per_atom": 9, "magnetic_order": "none"}, "notes_on_the_results": {"notes": ["The remaining notes are on the crystal's structure and ground state.", "The crystal lies 9 meV per atom above another structure of this formula, one from the Materials Project in space group P2_1/c."]}, "run_times": {"this_property": ["r²SCAN single point with band energies, 2 runs (10 atoms, 4×4×4 k-mesh): 6 s (bands at 122 k-points) and 11 s (bands at 60 k-points) on 4 vCPUs.", "r²SCAN single point with band energies, 3 runs (10 atoms, 4×4×4 k-mesh): from 4 s (bands at 299 k-points) to 7 s (bands at 320 k-points) on 16 vCPUs, summing to 18 s.", "BoltzTraP2, band interpolation and Boltzmann transport (10 atoms, 11 bands, 441 irreducible k-points): 9 s on 4 vCPUs (Intel Xeon).", "Together these used 6.5 vCPU-minutes."]}}